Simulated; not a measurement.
{"formula": "RaSiH6", "space_group": "R-3m", "property": "electric field gradients and quadrupole couplings", "method": {"name": "r²SCAN", "program": "dft", "known_error": "In our tests on 74 crystals, 83 quadrupole couplings of various elements lay typically 10% from the measured ones, and within 25% four times in five, though small ones can be far off."}, "notes": ["The gradients are for atoms at rest. Vzz is the tensor's principal value of largest size. A coupling is the size of eQVzz/h, for the isotope's tabulated quadrupole moment Q (Stone, IAEA, INDC(NDS)-0833, 2021).", "We haven't compared a gradient at Ra with measurement, so the known error doesn't cover it.", "Our tests had no ²H.", "The values leave out spin–orbit coupling.", "The remaining notes are on the crystal's structure and ground state.", "Nearly all the compounds of Ra from which the hull is built are copies of like elements' compounds, so a missing competing phase is likelier than usual.", "The gap in r²SCAN is typically 20 to 30% too narrow, by our tests."], "structure": {"cell": {"a": 7.004, "c": 6.771}, "sites": [["Ra", "3a", 0, 0, 0], ["Si", "3b", 0, 0, 0.5], ["H", "18h", 0.1055, 0.8945, 0.6405]], "relaxed_in": "r²SCAN", "starting_structure": "a guess, made by putting other elements into another crystal's structure, with its cell estimated from like compounds, by learned potentials and a fit to DFT's volumes"}, "values": {"sites": {"Ra": {"Vzz_1e21_V_per_m2": -2.19, "asymmetry": 0.0}, "Si": {"Vzz_1e21_V_per_m2": -0.99, "asymmetry": 0.0}, "H": {"Vzz_1e21_V_per_m2": 0.99, "asymmetry": 0.23, "Vzz_axis": "towards a neighbouring Si", "isotope": "2H", "quadrupole_coupling_size_MHz": 0.069, "highest_NQR_line_MHz": 0.055}}}, "ground_state": {"method": "r²SCAN", "program": "dft", "energy_above_hull_meV_per_atom": 0, "magnetic_order": "none"}, "run_times": {"this_property": ["r²SCAN single point with electric field gradients (8 atoms, 432 k-points): 5 s on 4 vCPUs (Intel Xeon)."]}}